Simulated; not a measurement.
{"formula": "Al2CO", "space_group": "R-3m", "property": "band gap", "method": {"name": "HSE06, without phonons or spin–orbit coupling, but for the values that name the coupling", "program": "dft", "known_error": "In our tests on 150 semiconductors to which it gave 1 to 4 eV, HSE06 missed the measured gap by 0.3 eV on average, and was up to about 1 eV too narrow in ionic ones."}, "values": {"band_gap_eV": 1.76, "gap_type": "direct", "valence_top_at": "Γ", "conduction_bottom_at": "Γ", "least_direct_gap_eV": 1.76, "band_gap_with_spin_orbit_eV": 1.76}, "structure": {"cell": {"a": 3.063, "c": 29.256}, "sites": [["Al", "3a", 0, 0, 0], ["Al", "3b", 0, 0, 0.5], ["Al", "6c", 0, 0, 0.2374], ["C", "6c", 0, 0, 0.1225], ["O", "6c", 0, 0, 0.3019]], "relaxed_in": "r²SCAN", "starting_structure": "a calculated one from the Alexandria database"}, "ground_state": {"method": "r²SCAN", "program": "dft", "energy_above_hull_meV_per_atom": 85, "band_gap_eV": 1.21, "magnetic_order": "none"}, "notes_on_the_results": {"notes": ["Spin–orbit coupling doesn't change the gap in r²SCAN on this structure, and so is taken not to change HSE06's."]}, "run_times": {"this_property": ["HSE06 single point with band energies (8 atoms, 196 k-points, bands at 1 k-point): 10 s on 16 vCPUs (AMD EPYC).", "r²SCAN+SOC single point with band energies (8 atoms, 128 k-points, with a search for the band edges over many further k-points): 5 s on 16 vCPUs (AMD EPYC).", "Together these used 4.0 vCPU-minutes.", "Of these, the runs added for a study of the band edges with spin–orbit coupling (methods run: r²SCAN+SOC) used 80 vCPU-seconds.", "A calculation may also rest on runs that weren't added for it."]}}